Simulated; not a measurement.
{"formula": "Ba3ZrTi2O9", "space_group": "P-3m1", "property": "large polarons", "method": {"name": "r²SCAN, by Fröhlich's model and Feynman's solution of it, from the band masses, the Born charges and the vibrations at Γ", "program": "dft", "known_error": "In our tests on six simple semiconductors and halides, the electrons' coupling lay within 20% of the value that follows from measurements in five (listed by Devreese, arXiv:cond-mat/0004497) and was half of it in CuCl (whose measured phonon we took from memory), and holes, edges of d or f bands and compounds of Pb, Bi or Po weren't tested."}, "notes": ["Masses are in electron masses, at the polar phonons' energy from each band edge, and α is the Fröhlich coupling. The model leaves out short-range forces, which can trap a carrier whatever its α.", "The remaining notes are on the crystal's structure and ground state.", "The gap in r²SCAN is typically 20 to 30% too narrow, by our tests."], "caution": "Some of these results are doubtful; see the notes after them.", "values": {"electron_frohlich_coupling": null, "electron_polaron_binding_meV": null, "electron_polaron_mass_m_e": null, "hole_frohlich_coupling": null, "hole_polaron_binding_meV": null, "hole_polaron_mass_m_e": null, "mean_longitudinal_polar_phonon_meV": null}, "structure": {"cell": {"a": 5.742, "c": 7.042}, "sites": [["Ba", "1a", 0, 0, 0], ["Ba", "2d", "1/3", "2/3", 0.3275], ["Zr", "1b", 0, 0, 0.5], ["Ti", "2d", "1/3", "2/3", 0.8375], ["O", "3e", 0.5, 0, 0], ["O", "6i", 0.1719, 0.8281, 0.674]], "relaxed_in": "r²SCAN", "starting_structure": "a calculated one from the Alexandria database"}, "ground_state": {"method": "r²SCAN", "program": "dft", "energy_above_hull_meV_per_atom": 6, "magnetic_order": "none"}, "notes_on_the_results": {"notes": ["A vibration at Γ is imaginary, at 123i cm⁻¹, so the crystal would distort. That vibration's kinetic energy is 61% O and 32% Ti.", "ε∞ is 5.41. What follows is for the undistorted crystal, and leaves out any vibration that stays imaginary with the long wave's own field. By the others, 1/ε∞ − 1/ε₀, as a mean over directions, is 0.191, which is over 1/ε∞, as it can be only in an unstable crystal. The longitudinal polar modes that screen most lie between 56 and 84 meV. Of all this, only ε∞ counts as a value.", "Electrons, at Γ: the conductivity mass is 0.81, and α uses ⟨√m⟩² = 0.86, over 3 bands. Summed over the polar modes, α is 2.34, and with a mean phonon of 78 meV the length √(ħ/2mω) is 7.5 Å. The polaron is bound by 189 meV, and its mass is 1.3. The bands' mixing, which is left out, would make the polaron heavier. By direction and band, the masses run from about 0.47 to 4.2 or more, so one mass stands for them only roughly. None of these numbers for the electrons counts as a value, since the crystal would distort.", "Holes, at A: the conductivity mass is 1.9, and α uses ⟨√m⟩² = 1.9, over 3 bands. Summed over the polar modes, α is 3.52, and with a mean phonon of 78 meV the length √(ħ/2mω) is 5.0 Å. The polaron is bound by 289 meV, and its mass is 4.3. The bands' mixing, which is left out, would make the polaron heavier. By direction and band, the masses run from about 0.88 to 10 or more, so one mass stands for them only roughly. So heavy a carrier, with so short a length, may really be a small polaron, which this model doesn't describe. None of these numbers for the holes counts as a value, since the crystal would distort."]}, "run_times": {"this_property": ["r²SCAN DFPT Γ-point phonons, permittivity and Born charges with their ground state (15 atoms, 100 k-points, further k-points of its own for the field's response): 43 s on 16 vCPUs (AMD EPYC).", "r²SCAN single point with band energies, 2 runs (15 atoms, 4×4×4 k-mesh, bands at 56 k-points): 14 to 15 s each on 4 vCPUs (AMD EPYC).", "Together these used 13 vCPU-minutes."]}}